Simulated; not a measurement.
{"formula": "Mn2Ni4Zn2C", "space_group": "I4/mmm", "property": "plasma frequency and Fermi velocity", "method": {"name": "r²SCAN", "program": "The DFT code and BoltzTraP2 26.3.1", "known_error": "In our tests on 28 metals, its plasma frequencies missed the measured ones by 13% in the median and were mostly too high, most of all in the magnets Fe and FeSn, at 1.7 and 2.6 times the measured."}, "notes": ["BoltzTraP2 interpolated the bands from 105 irreducible k-points. The sums over the Fermi surface are at 300 K, without spin–orbit coupling. The plasma frequency is Drude's, unscreened. All electrons are taken to have one mean free path λ, which isn't calculated. Correlations that make electrons heavier are left out.", "These are the figures of the magnetic order that is given, and can change much with that order.", "The remaining notes are on the crystal's structure and ground state.", "r²SCAN can give a metal moments that are too large, or that the real one lacks, and can choose the wrong order."], "values": {"plasma_frequency_eV": 2.21, "rms_fermi_velocity_1e5_m_per_s": 3.28, "resistivity_times_mean_free_path_1e-16_ohm_m2": 35.8, "lowest_plasma_frequency_eV": 2.2, "highest_plasma_frequency_eV": 2.21, "resistivity_times_mean_free_path_along_best_axis_1e-16_ohm_m2": 34.8, "resistivity_times_mean_free_path_along_worst_axis_1e-16_ohm_m2": 36.4}, "structure": {"cell": {"a": 5.366, "c": 7.08}, "sites": [["Mn", "4e", 0, 0, 0.2769], ["Ni", "8h", 0.2501, 0.2501, 0], ["Zn", "4d", 0, 0.5, 0.25], ["C", "2a", 0, 0, 0]], "relaxed_in": "r²SCAN", "starting_structure": "a calculated one from the Alexandria database"}, "ground_state": {"method": "r²SCAN", "program": "dft", "energy_above_hull_meV_per_atom": 83, "magnetic_order": "antiferromagnetic"}, "notes_on_the_results": {"notes": ["The plasma frequency is 2.21 eV in the ab plane and 2.20 along c, with a root mean square of 2.21. On their own k-mesh, these sums have 0.20 states per eV and atom at the Fermi level.", "The resistivity times λ is 36.4 × 10⁻¹⁶ Ω m² in the ab plane and 34.8 along c, with a harmonic mean of 35.8."]}, "run_times": {"this_property": ["r²SCAN single point with band energies, 3 runs (18 atoms, 567 k-points, spin-polarised): from 12 s (bands at 48 k-points) to 1.9 min (bands at 320 k-points) on 16 vCPUs, summing to 2.6 min.", "BoltzTraP2, band interpolation and Boltzmann transport, 2 runs (18 atoms, 12 bands): 2 s (48 irreducible k-points) and 3 s (105 irreducible k-points) on 4 vCPUs (Intel Xeon).", "Together these used 42 vCPU-minutes."]}}